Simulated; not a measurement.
{"formula": "SrCl2", "space_group": "Fm-3m", "property": "the elastic constants, and the bulk, shear and Young's moduli", "method": {"name": "small strains, starting from the crystal as relaxed in PBE", "program": "our DFT code", "run_in": "PBE", "as_run": ["Our DFT code strained the relaxed crystal, in PBE."], "in_general": "The cell is strained slightly along each independent direction, its atoms are relaxed, and the elastic constants are read from the stresses, in the ground state's own method and magnetic order. The moduli are Hill's means for a dense polycrystal at 0 K. They say how a perfect crystal gives at first, and nothing of when it yields or breaks. Our DFT code, VASP or ABINIT gives the forces and stresses, and our own scripts fit the constants to them. Outside our DFT code they also relax the atoms, and they correct VASP's stress for its cutoff."}, "notes": ["Our DFT code strained the relaxed crystal, in PBE."], "structure": {"cell": {"a": 7.041}, "sites": [["Sr", "4a", 0, 0, 0], ["Cl", "8c", 0.25, 0.25, 0.25]], "relaxed_in": "PBE", "starting_structure": "a measured one from the Crystallography Open Database"}, "values": {"bulk_modulus_in_GPa": 34, "shear_modulus_in_GPa": 13, "Young's_modulus_in_GPa": 35}, "notes_on_the_results": {"notes": ["Elastic constants in GPa (atoms relaxed under strains of about 1%): C₁₁ = 66.9, C₁₂ = 17.1, C₄₄ = 8.5.", "A polycrystal, by Hill's mean: bulk modulus 33.7 GPa, shear modulus 13.3 GPa, Young's modulus 35.2 GPa, Poisson's ratio 0.33."]}, "run_times": {"this_calculation": ["Our DFT code, PBE relaxation in a fixed cell for the elastic constants, 2 runs (3 atoms, 6×6×6 k-mesh): 2 s (2 steps) and 3 s (3 steps) on 4 vCPUs (Intel Xeon)."]}}